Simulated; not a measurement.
{"material": "amorphous Be₀.₅Zr₀.₅O₁.₀₉N₀.₂₇ on monolayer WS₂", "family": "amorphous insulators on monolayer channels", "design": {"channel": "WS2", "host": "Zr", "guest": "Be", "share": 0.5, "nitrogen": 0.2}, "what": "one periodic stack of amorphous Be₀.₅Zr₀.₅O₁.₀₉N₀.₂₇ and monolayer WS₂, with two interfaces", "formula": "Be28W12Zr28H8N16O64S24", "method": "A stack is periodic, with one perfect trigonal prismatic sheet of 12 formula units between the two faces of a film of the insulator. The film was melted and quenched alone by the learned potential PET-MAD, with every mass set to 25 u, and four hydrogens on each face, which extra anions balance (two H₂O in an oxide). Restraints kept it within 21 Å, the anions apart, and each hydrogen on an anion near its face. That potential, with D3's dispersion, laid the sheet on the film and set the stack's height. Then r²SCAN+rVV10 relaxed its atoms for up to about eight steps at Γ, and r²SCAN at one other k-point lined up the sheet and the film's middle by the potentials at their atoms. The insulator's edges are medians over 6 cells of the glass alone, which PET-MAD quenched and r²SCAN relaxed. They are from PBE0 with 1/ε∞ of exact exchange, in one snapshot of PET-MAD's zero-point and 300 K vibrations. The sheet is cut from the 2H crystal, as r²SCAN+rVV10 relaxes that. Its edges are the free sheet's in HSE06, each moved as spin–orbit coupling moves r²SCAN's. The code is our DFT code, but for the crystal, the spin–orbit shifts and the glass's ε∞, which are VASP's.", "check_against_measurements": {"summary": "This method failed its check, against 20 barriers for holes by photoemission on MoS₂ and WS₂ of one or more layers. A change of insulator was 1.31 eV off (root mean square), where 0.5 was allowed and predicting no change gives 1.28. The values were 1.0 eV off, and the worst, one each of TiO₂ and ZnO, 2.5 eV. Three changes of channel on silica were 0.95 eV off, against 0.57. Six conduction edges by internal photoemission were from 0.4 eV too low to 1.4 eV too high. These figures are from before hydrogen was tethered to the anions in the melt. The channel's gap, which the barrier for electrons subtracts, is unchecked, as are the density, the permittivity and the bonds.", "properties": {}}, "caveats": ["The barriers rest on the dipoles of the film's faces, which the potential and the assumed amount of hydrogen set, and the standard errors leave that out. The potential feels no long-range field, and nothing keeps a film unpolarised. So a stack's barriers are for the film's middle, between faces whose own can differ by 2 eV. An insulator that is grown on a sheet may meet it quite differently, and its screening of the sheet's gap isn't included.", "A stack has a gap if r²SCAN gives it over 0.3 eV at its one k-point. The others are averaged in, and the mean is unsound if they are the majority.", "By our own rule, a cell is partly crystallised if its cations' strongest Bragg peak is over half a perfect crystal's. Glassy ones have 0.15 to 0.4 of it, and some lie between.", "The hybrid's gaps of these glasses can miss those of real films by about 2 eV either way. Silica's is 9.9 eV against a measured 8.9 (Afanas'ev and Stesmans, 2000).", "The quick quench leaves defects in some films, such as molecules of water, or silicon with under four anions."], "against_photoemission": "This very pair wasn't compared. In the check's ZrO₂ on monolayer WS₂, the barrier for holes is 0.57 eV below one group's measured value. Nitrogen moves the valence edge, and this design may miss by another amount.", "this_stack": {"electron_barrier_ev": 2.0, "hole_barrier_ev": 0.522, "r2scan_gap_at_one_k_point_ev": 1.706}, "mean_of_all_stacks": {"electron_barrier_ev": 1.713, "hole_barrier_ev": 0.813, "percent_with_a_gap": 100.0}, "partly_crystallised": false, "strongest_bragg_peak_of_the_cations": 0.178, "closest_pair_across_without_hydrogen": {"atoms": "S–N", "angstrom": 3.02}, "hydrogens_on_no_anion": 0, "oxygens_with_two_or_more_hydrogens": 0, "quench_ps": 15.0, "structure_from_learned_potential": {"lattice_angstrom": [[10.97, 0.0, 0.0], [-5.485, 9.5, 0.0], [0.0, 0.0, 24.618]], "sites_fractional": [["W", 0.1621, 0.6501, 0.0602], ["S", 0.8283, 0.317, 0.9969], ["S", 0.829, 0.3173, 0.1244], ["W", 0.3282, 0.9836, 0.0611], ["S", 0.995, 0.6508, 0.9973], ["S", 0.9954, 0.6488, 0.1233], ["W", 0.1619, 0.1505, 0.0611], ["S", 0.8293, 0.8153, 0.9987], ["S", 0.8293, 0.8181, 0.1255], ["W", 0.3283, 0.4835, 0.0608], ["S", 0.9947, 0.1492, 0.9971], ["S", 0.9956, 0.1516, 0.124], ["W", 0.4931, 0.8155, 0.0607], ["S", 0.162, 0.4833, 0.9968], ["S", 0.1615, 0.4839, 0.1239], ["W", 0.4947, 0.3178, 0.0611], ["S", 0.1616, 0.9834, 0.998], ["S", 0.1625, 0.9843, 0.1252], ["W", 0.662, 0.6504, 0.0618], ["S", 0.3283, 0.3168, 0.9974], ["S", 0.3282, 0.3177, 0.1246], ["W", 0.8295, 0.9835, 0.061], ["S", 0.4961, 0.6508, 0.9977], ["S", 0.4943, 0.6506, 0.1246], ["W", 0.6621, 0.1529, 0.0608], ["S", 0.3284, 0.818, 0.997], ["S", 0.3275, 0.8164, 0.124], ["W", 0.828, 0.4831, 0.0607], ["S", 0.4947, 0.151, 0.9976], ["S", 0.495, 0.1509, 0.1245], ["W", 0.9958, 0.817, 0.0617], ["S", 0.6616, 0.4846, 0.9975], ["S", 0.6621, 0.4836, 0.1247], ["W", 0.9949, 0.3169, 0.0604], ["S", 0.661, 0.9849, 0.9988], ["S", 0.6599, 0.9838, 0.1227], ["O", 0.836, 0.0687, 0.3205], ["O", 0.4174, 0.1686, 0.3184], ["O", 0.4112, 0.2201, 0.7339], ["N", 0.4798, 0.5993, 0.622], ["Be", 0.0292, 0.2589, 0.7746], ["O", 0.9404, 0.2436, 0.7194], ["O", 0.0097, 0.5497, 0.6539], ["Be", 0.3848, 0.8262, 0.6748], ["O", 0.9179, 0.243, 0.5887], ["O", 0.5189, 0.639, 0.8646], ["Be", 0.468, 0.3664, 0.7157], ["O", 0.4586, 0.2903, 0.4246], ["O", 0.1808, 0.8781, 0.4115], ["Be", 0.9145, 0.0427, 0.5285], ["O", 0.7677, 0.9479, 0.5034], ["Zr", 0.7119, 0.2234, 0.5874], ["O", 0.2687, 0.6557, 0.418], ["O", 0.574, 0.2855, 0.5802], ["O", 0.0358, 0.0542, 0.2623], ["O", 0.5638, 0.8857, 0.8238], ["Be", 0.1384, 0.5879, 0.6868], ["N", 0.0217, 0.5946, 0.3768], ["N", 0.032, 0.7042, 0.2549], ["Be", 0.8107, 0.0358, 0.3821], ["O", 0.7977, 0.0659, 0.231], ["Zr", 0.4646, 0.9811, 0.3195], ["Zr", 0.1169, 0.2597, 0.4299], ["O", 0.144, 0.6144, 0.8113], ["O", 0.1659, 0.426, 0.3657], ["Be", 0.7949, 0.2563, 0.7225], ["Be", 0.5194, 0.7234, 0.8096], ["Zr", 0.8073, 0.5029, 0.6871], ["Be", 0.1131, 0.4632, 0.8278], ["Be", 0.9306, 0.1027, 0.2677], ["O", 0.7887, 0.7339, 0.6726], ["Be", 0.8424, 0.0873, 0.7518], ["O", 0.6899, 0.0804, 0.7415], ["O", 0.8172, 0.5883, 0.8642], ["Be", 0.4886, 0.4484, 0.4446], ["O", 0.8925, 0.1695, 0.4173], ["Be", 0.1911, 0.7457, 0.3846], ["Be", 0.2656, 0.6799, 0.7701], ["O", 0.0608, 0.7724, 0.5879], ["O", 0.2729, 0.0399, 0.6155], ["N", 0.6774, 0.7179, 0.7788], ["Zr", 0.892, 0.8297, 0.7479], ["N", 0.7719, 0.9101, 0.8911], ["O", 0.3886, 0.4471, 0.7196], ["O", 0.1676, 0.3862, 0.7929], ["Zr", 0.5539, 0.799, 0.5919], ["Zr", 0.9398, 0.5153, 0.3032], ["N", 0.631, 0.5995, 0.4072], ["Be", 0.1978, 0.8317, 0.2825], ["N", 0.9049, 0.8077, 0.3595], ["O", 0.3383, 0.9322, 0.2454], ["Zr", 0.5611, 0.6472, 0.7066], ["Zr", 0.682, 0.7311, 0.4795], ["Be", 0.282, 0.481, 0.7499], ["O", 0.6987, 0.1582, 0.8471], ["O", 0.7535, 0.2961, 0.6653], ["Be", 0.318, 0.5492, 0.3931], ["Be", 0.6019, 0.9898, 0.6883], ["Be", 0.7111, 0.9375, 0.274], ["Be", 0.1013, 0.7702, 0.7284], ["O", 0.2045, 0.5013, 0.696], ["O", 0.2703, 0.3386, 0.2844], ["O", 0.6802, 0.0272, 0.6263], ["N", 0.9569, 0.9917, 0.5881], ["O", 0.2261, 0.0359, 0.5122], ["Be", 0.8064, 0.2, 0.3013], ["O", 0.1389, 0.2231, 0.6446], ["Be", 0.1075, 0.5183, 0.401], ["O", 0.753, 0.3899, 0.4229], ["O", 0.2776, 0.7991, 0.3298], ["Zr", 0.2734, 0.4407, 0.6303], ["N", 0.9134, 0.1324, 0.8127], ["Zr", 0.88, 0.7775, 0.5988], ["O", 0.4121, 0.9704, 0.4995], ["O", 0.5316, 0.816, 0.6841], ["Be", 0.0509, 0.3114, 0.5512], ["Be", 0.0881, 0.9252, 0.3757], ["Zr", 0.578, 0.9616, 0.4647], ["O", 0.3885, 0.6484, 0.7701], ["O", 0.6952, 0.7224, 0.5652], ["N", 0.7307, 0.7898, 0.2683], ["O", 0.8595, 0.7181, 0.4796], ["O", 0.8679, 0.9855, 0.7135], ["O", 0.8013, 0.5522, 0.6019], ["Zr", 0.5713, 0.4699, 0.581], ["O", 0.4137, 0.5873, 0.3403], ["O", 0.3525, 0.3335, 0.5825], ["N", 0.0673, 0.1976, 0.5116], ["Zr", 0.3165, 0.0517, 0.6943], ["O", 0.124, 0.9197, 0.7244], ["O", 0.9321, 0.3386, 0.2844], ["Zr", 0.5969, 0.2936, 0.3628], ["Zr", 0.7422, 0.7243, 0.8602], ["O", 0.8005, 0.382, 0.7591], ["O", 0.5698, 0.8825, 0.3036], ["O", 0.7486, 0.4816, 0.3256], ["O", 0.6047, 0.4677, 0.6846], ["Zr", 0.621, 0.7261, 0.346], ["Zr", 0.8458, 0.6296, 0.4058], ["Zr", 0.3369, 0.0671, 0.4392], ["O", 0.1505, 0.936, 0.3113], ["O", 0.0598, 0.4274, 0.4574], ["Be", 0.2771, 0.4516, 0.3186], ["O", 0.8575, 0.4014, 0.5343], ["N", 0.1584, 0.1149, 0.3916], ["Zr", 0.2667, 0.8916, 0.5581], ["O", 0.3294, 0.4572, 0.4451], ["O", 0.6637, 0.1834, 0.3144], ["N", 0.942, 0.6601, 0.7451], ["O", 0.5549, 0.5072, 0.5041], ["Zr", 0.8461, 0.3062, 0.4616], ["O", 0.1732, 0.6963, 0.5181], ["O", 0.4519, 0.9857, 0.6926], ["O", 0.6796, 0.887, 0.404], ["O", 0.6934, 0.1424, 0.5058], ["O", 0.2293, 0.7402, 0.7152], ["Be", 0.8947, 0.0015, 0.8475], ["N", 0.5081, 0.0547, 0.4021], ["N", 0.4887, 0.7584, 0.5089], ["Zr", 0.1804, 0.1399, 0.5689], ["Zr", 0.9276, 0.1168, 0.6467], ["Be", 0.865, 0.2289, 0.8444], ["O", 0.9338, 0.8874, 0.8258], ["O", 0.3652, 0.813, 0.6092], ["N", 0.1652, 0.4758, 0.5681], ["Zr", 0.2833, 0.5949, 0.4978], ["Zr", 0.0174, 0.5638, 0.5722], ["Zr", 0.9452, 0.8376, 0.2798], ["O", 0.9628, 0.3882, 0.8529], ["Zr", 0.9179, 0.5338, 0.8133], ["Be", 0.6414, 0.0382, 0.8018], ["Zr", 0.2266, 0.1549, 0.3114], ["H", 0.6754, 0.7378, 0.2343], ["H", 0.7901, 0.0595, 0.1921], ["H", 0.3421, 0.9942, 0.2171], ["H", 0.0344, 0.6871, 0.2141], ["H", 0.4795, 0.6499, 0.8981], ["H", 0.7493, 0.9516, 0.9233], ["H", 0.6292, 0.8995, 0.8554], ["H", 0.6495, 0.2034, 0.8605]]}, "structure_after_r2scan": {"lattice_angstrom": [[10.97, 0.0, 0.0], [-5.485, 9.5, 0.0], [0.0, 0.0, 24.618]], "sites_fractional": [["W", 0.1144, 0.5819, 0.0601], ["S", 0.781, 0.2483, 0.9961], ["S", 0.7812, 0.2498, 0.1239], ["W", 0.2809, 0.9148, 0.0601], ["S", 0.948, 0.5815, 0.9959], ["S", 0.9467, 0.5813, 0.1232], ["W", 0.1156, 0.0821, 0.0597], ["S", 0.7799, 0.7478, 0.9961], ["S", 0.7819, 0.7491, 0.1237], ["W", 0.2801, 0.4145, 0.0607], ["S", 0.949, 0.0832, 0.9966], ["S", 0.9501, 0.0823, 0.1227], ["W", 0.4462, 0.7477, 0.0609], ["S", 0.1147, 0.4154, 0.9964], ["S", 0.1138, 0.4153, 0.1244], ["W", 0.4476, 0.2492, 0.0599], ["S", 0.1148, 0.915, 0.9959], ["S", 0.1141, 0.9149, 0.1237], ["W", 0.6143, 0.5816, 0.0604], ["S", 0.2813, 0.2495, 0.9962], ["S", 0.281, 0.2478, 0.1242], ["W", 0.7811, 0.9153, 0.0597], ["S", 0.4465, 0.5813, 0.9973], ["S", 0.4474, 0.5812, 0.1245], ["W", 0.6145, 0.0827, 0.0604], ["S", 0.281, 0.7482, 0.9964], ["S", 0.2799, 0.7484, 0.1244], ["W", 0.7805, 0.4151, 0.0597], ["S", 0.4478, 0.0821, 0.9964], ["S", 0.4477, 0.0828, 0.1235], ["W", 0.9476, 0.7483, 0.0596], ["S", 0.614, 0.4156, 0.996], ["S", 0.6144, 0.4151, 0.124], ["W", 0.9481, 0.2494, 0.0602], ["S", 0.6118, 0.9145, 0.9974], ["S", 0.6136, 0.9148, 0.1239], ["O", 0.8409, 0.0829, 0.32], ["O", 0.4265, 0.184, 0.3181], ["O", 0.4239, 0.2378, 0.7338], ["N", 0.4937, 0.6185, 0.622], ["Be", 0.0456, 0.2775, 0.7757], ["O", 0.9565, 0.2626, 0.7206], ["O", 0.0255, 0.5689, 0.6542], ["Be", 0.3994, 0.8453, 0.6744], ["O", 0.9287, 0.2548, 0.5853], ["O", 0.5354, 0.6624, 0.8664], ["Be", 0.4825, 0.3851, 0.7162], ["O", 0.4665, 0.3061, 0.4243], ["O", 0.1917, 0.8953, 0.4115], ["Be", 0.9256, 0.0629, 0.53], ["O", 0.7775, 0.9656, 0.5056], ["Zr", 0.7246, 0.2409, 0.5864], ["O", 0.278, 0.6718, 0.418], ["O", 0.5885, 0.3046, 0.5804], ["O", 0.0417, 0.0698, 0.2623], ["O", 0.5763, 0.9046, 0.8236], ["Be", 0.1541, 0.6083, 0.6874], ["N", 0.0302, 0.6075, 0.3773], ["N", 0.0418, 0.7189, 0.2558], ["Be", 0.82, 0.05, 0.3823], ["O", 0.801, 0.0719, 0.2288], ["Zr", 0.4735, 0.9989, 0.3193], ["Zr", 0.1269, 0.2748, 0.4298], ["O", 0.1568, 0.6332, 0.8115], ["O", 0.175, 0.4423, 0.366], ["Be", 0.8113, 0.2749, 0.7226], ["Be", 0.5359, 0.7415, 0.8093], ["Zr", 0.8208, 0.5177, 0.6868], ["Be", 0.1264, 0.4823, 0.8278], ["Be", 0.9357, 0.1181, 0.2669], ["O", 0.7979, 0.7537, 0.673], ["Be", 0.8597, 0.1059, 0.7517], ["O", 0.7065, 0.0989, 0.7413], ["O", 0.8259, 0.6009, 0.865], ["Be", 0.499, 0.4657, 0.4444], ["O", 0.8999, 0.1853, 0.4169], ["Be", 0.2025, 0.7624, 0.385], ["Be", 0.2807, 0.701, 0.771], ["O", 0.0726, 0.7909, 0.5882], ["O", 0.2856, 0.0567, 0.6163], ["N", 0.6898, 0.7371, 0.7794], ["Zr", 0.9064, 0.8491, 0.7474], ["N", 0.7967, 0.9294, 0.8945], ["O", 0.4044, 0.4665, 0.721], ["O", 0.183, 0.4058, 0.7936], ["Zr", 0.5689, 0.8199, 0.5917], ["Zr", 0.95, 0.5281, 0.3036], ["N", 0.6406, 0.6144, 0.407], ["Be", 0.2074, 0.848, 0.283], ["N", 0.9176, 0.8254, 0.3602], ["O", 0.3454, 0.9446, 0.2442], ["Zr", 0.576, 0.6659, 0.7059], ["Zr", 0.6934, 0.7479, 0.4797], ["Be", 0.2976, 0.5011, 0.7504], ["O", 0.7126, 0.1747, 0.8476], ["O", 0.7723, 0.3141, 0.6648], ["Be", 0.327, 0.5643, 0.3934], ["Be", 0.6159, 0.0082, 0.6886], ["Be", 0.7187, 0.9521, 0.2749], ["Be", 0.1129, 0.7868, 0.7285], ["O", 0.2197, 0.5211, 0.6965], ["O", 0.2783, 0.3553, 0.2835], ["O", 0.6927, 0.045, 0.6263], ["N", 0.9705, 0.0114, 0.5889], ["O", 0.2373, 0.0519, 0.5128], ["Be", 0.8166, 0.217, 0.3061], ["O", 0.152, 0.2432, 0.6445], ["Be", 0.1186, 0.5344, 0.4018], ["O", 0.7608, 0.4068, 0.4229], ["O", 0.2876, 0.8164, 0.3302], ["Zr", 0.2872, 0.4599, 0.6303], ["N", 0.9287, 0.1488, 0.8131], ["Zr", 0.8928, 0.7973, 0.5995], ["O", 0.4264, 0.9896, 0.5005], ["O", 0.5452, 0.8345, 0.6843], ["Be", 0.0643, 0.3293, 0.5498], ["Be", 0.1, 0.9431, 0.3757], ["Zr", 0.5914, 0.9807, 0.4655], ["O", 0.4023, 0.6679, 0.7713], ["O", 0.708, 0.7392, 0.5653], ["N", 0.7389, 0.8042, 0.2692], ["O", 0.8699, 0.734, 0.4794], ["O", 0.8852, 0.0055, 0.7131], ["O", 0.8158, 0.5718, 0.6028], ["Zr", 0.5852, 0.4894, 0.5808], ["O", 0.4216, 0.602, 0.3404], ["O", 0.3675, 0.3518, 0.5841], ["N", 0.0822, 0.2152, 0.5114], ["Zr", 0.3285, 0.0678, 0.6952], ["O", 0.1339, 0.9355, 0.7245], ["O", 0.9428, 0.35, 0.2852], ["Zr", 0.6056, 0.3126, 0.363], ["Zr", 0.7574, 0.7417, 0.8599], ["O", 0.8138, 0.3983, 0.7595], ["O", 0.5766, 0.898, 0.3038], ["O", 0.7606, 0.4986, 0.3252], ["O", 0.619, 0.4844, 0.6848], ["Zr", 0.6272, 0.7407, 0.3462], ["Zr", 0.8569, 0.6466, 0.406], ["Zr", 0.3484, 0.0824, 0.4401], ["O", 0.1608, 0.9536, 0.3109], ["O", 0.0716, 0.444, 0.4582], ["Be", 0.2843, 0.467, 0.3187], ["O", 0.8699, 0.4207, 0.5343], ["N", 0.165, 0.1299, 0.3904], ["Zr", 0.2781, 0.9088, 0.5584], ["O", 0.341, 0.4745, 0.4448], ["O", 0.6737, 0.2018, 0.3155], ["N", 0.9528, 0.6762, 0.7451], ["O", 0.5653, 0.5246, 0.504], ["Zr", 0.858, 0.3268, 0.4612], ["O", 0.1853, 0.7133, 0.5187], ["O", 0.4665, 0.0045, 0.6928], ["O", 0.6912, 0.9018, 0.4048], ["O", 0.7058, 0.163, 0.5055], ["O", 0.2426, 0.7598, 0.7161], ["Be", 0.9113, 0.0187, 0.8482], ["N", 0.5179, 0.0697, 0.4025], ["N", 0.5008, 0.7757, 0.5091], ["Zr", 0.1946, 0.1582, 0.5696], ["Zr", 0.9411, 0.138, 0.6466], ["Be", 0.8797, 0.2458, 0.8447], ["O", 0.9483, 0.9019, 0.826], ["O", 0.3768, 0.8302, 0.6097], ["N", 0.1779, 0.4926, 0.5679], ["Zr", 0.2948, 0.6115, 0.4979], ["Zr", 0.0289, 0.5827, 0.5726], ["Zr", 0.9538, 0.8522, 0.281], ["O", 0.9761, 0.4053, 0.853], ["Zr", 0.9306, 0.5513, 0.8134], ["Be", 0.6582, 0.0572, 0.8013], ["Zr", 0.2349, 0.1714, 0.3104], ["H", 0.6786, 0.7514, 0.2364], ["H", 0.8019, 0.0473, 0.1915], ["H", 0.3478, 0.0134, 0.2195], ["H", 0.0476, 0.7037, 0.2152], ["H", 0.4877, 0.6702, 0.8979], ["H", 0.7548, 0.9689, 0.9208], ["H", 0.6311, 0.9163, 0.8569], ["H", 0.67, 0.2317, 0.8534]]}, "definitions": "The barrier for holes is the channel's valence edge less the insulator's, and that for electrons is the insulator's conduction edge less the channel's. By our own rule, the glass's valence edge passes over one filled level for every 20 anions, which in oxides usually puts it 0.2 to 0.7 eV under the highest, and with nitrogen can put it further. Its conduction edge passes over up to as many empty levels that are spread over fewer than ten atoms.", "run_times": ["r²SCAN and HSE06 on the channel in our DFT code, 2 runs (3 to 12 atoms): 22 to 28 s each on 16 vCPUs (AMD EPYC, Intel Xeon).", "melt, quench and vibrations of the glass with PET-MAD, 6 runs (118 atoms): 1,727 to 2,788 s each on 4 vCPUs (AMD EPYC).", "r²SCAN relaxation of the glass in our DFT code, 6 runs (118 atoms): 115 to 285 s each on 16 vCPUs (AMD EPYC, Intel Xeon).", "levels of the glass in our DFT code, once with HSE06 and twice with dielectric-dependent PBE0, 6 runs (118 atoms): 166 to 316 s each on 16 vCPUs (AMD EPYC, Intel Xeon).", "melt and quench of the film with PET-MAD, 16 runs (144 atoms): 1,504 to 3,617 s each on 4 vCPUs (AMD EPYC, Intel Xeon).", "relaxation of the sheet on the film with PET-MAD and D3, 16 runs (180 atoms): 311 to 709 s each on 4 vCPUs (AMD EPYC, Intel Xeon).", "r²SCAN+rVV10 relaxation of the stack in our DFT code, 16 runs (180 atoms): 58 to 144 s each on 16 vCPUs (AMD EPYC, Intel Xeon)."]}